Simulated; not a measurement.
{"formula": "KBaPSe4", "space_group": "Pnma", "property": "electric field gradients and quadrupole couplings", "method": {"name": "r²SCAN+rVV10", "program": "dft", "known_error": "In our tests on 74 crystals, 83 quadrupole couplings of various elements lay typically 10% from the measured ones, and within 25% four times in five, though small ones can be far off."}, "notes": ["The gradients are for atoms at rest. Vzz is the tensor's principal value of largest size. A coupling is the size of eQVzz/h, for the isotope's tabulated quadrupole moment Q (Stone, IAEA, INDC(NDS)-0833, 2021). A site's number counts its element's sites in the structure's order.", "The remaining notes are on the crystal's structure and ground state.", "The gap in r²SCAN+rVV10 is typically 20 to 30% too narrow, by our tests."], "structure": {"cell": {"a": 12.119, "b": 6.987, "c": 10.219}, "sites": [["K", "4c", 0.1211, 0.25, 0.1683], ["Ba", "4c", 0.1448, 0.25, 0.6156], ["P", "4c", 0.3206, 0.25, 0.897], ["Se", "4c", 0.4202, 0.25, 0.0788], ["Se", "4c", 0.4189, 0.25, 0.7154], ["Se", "8d", 0.2142, 0.5043, 0.893]], "relaxed_in": "r²SCAN+rVV10", "starting_structure": "a measured one from the Crystallography Open Database"}, "values": {"sites": {"K": {"Vzz_1e21_V_per_m2": 1.31, "asymmetry": 0.64, "Vzz_axis": "towards a neighbouring Se", "isotope": "39K", "quadrupole_coupling_size_MHz": 1.91, "highest_NQR_line_MHz": 1.02}, "Ba": {"Vzz_1e21_V_per_m2": -5.97, "asymmetry": 0.42, "isotope": "137Ba", "quadrupole_coupling_size_MHz": 34.1, "highest_NQR_line_MHz": 17.5}, "P": {"Vzz_1e21_V_per_m2": 0.73, "asymmetry": 0.06}, "Se1": {"Vzz_1e21_V_per_m2": 45.0, "asymmetry": 0.02}, "Se2": {"Vzz_1e21_V_per_m2": 46.8, "asymmetry": 0.11}, "Se3": {"Vzz_1e21_V_per_m2": 45.5, "asymmetry": 0.11}}}, "ground_state": {"method": "r²SCAN+rVV10", "program": "dft", "energy_above_hull_meV_per_atom": 0, "magnetic_order": "none"}, "run_times": {"this_property": ["r²SCAN+rVV10 single point with electric field gradients (28 atoms, 54 k-points): 31 s on 16 vCPUs (AMD EPYC)."]}}